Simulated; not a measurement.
{"step": "Ti(N(CH3)2)2Cl* → Ti(N(CH3)2)2* + Cl*", "face": "C49-TiSi₂(021)", "about": "Part of a network of reactions for the thermal atomic layer deposition of TiSi2 on itself. The slab was cut from the crystal at rev-vdW-DF2's lattice (a = 3.537, b = 13.585, c = 3.572 Å), and is 8.6 Å thick, with its lowest 56% of atoms held and Si outermost. In rev-vdW-DF2 it had the lowest surface energy, by only 0.1%, of 34 endings of 9 low-index faces that aren't polar, each in its smallest cell, at chemical potentials midway between those of the film's equilibria with its two neighbouring solids. In rev-vdW-DF2's tests of this slab with Cl, CO and an adatom, a finer k-mesh than the energies' moved an energy of adsorption by up to 0.010 eV (0.7%), a wider cell (where the site was the same) by 0.01 eV (0.8%), and more held layers by 0.04 eV (3.3%), where the percentages are of those energies' mean size. By rev-vdW-DF2's static energies this ending would take up more Si even at the film's Si-poor limit, so a lone fragment here binds to a face that would probably be partly covered. The solid TiSi2 of a cycle's reactions is the usual form, against which this one's static energy is -0.015 eV an atom in rev-vdW-DF2. The film is taken to be this form of the crystal, though it may grow in another, or be amorphous.", "method": "Plane-wave PAW DFT in our DFT code. rev-vdW-DF2 made the structures and vibrations, from starts that learned potentials proposed, and r²SCAN+rVV10, optB88-vdW and RPBE are single points on those structures. optB88-vdW is close kin to rev-vdW-DF2, so their agreement shows little, and RPBE has no dispersion, so it binds large fragments too weakly. A star marks what is adsorbed. Each fragment is alone in its cell on a clean face, where a film that grows is crowded and rough. Energies are electronic, with no zero-point energy unless they say so. The slab is Ti30Si60, with its lowest 50 atoms held, in a cell of 1.36 nm² by 27.5 Å, with a dipole correction. Its k-mesh is 2×2 shifted for structures and 3×3 for energies, which are extrapolated from a Gaussian smearing of 0.2 eV. Each energy had a search for lower electronic states. rev-vdW-DF2's also tested for a magnet, and the other methods have spin only where it found one. Wavenumbers are with the slab held still, so by the reduced mass the stretch of a bond to one of its atoms is too low, by up to about half where that atom is much the lighter. Reactants and products are each at their lowest found, and apart, from runs that aren't among those timed here. Atoms count as bonded within 1.22 times the sum of their covalent radii plus 0.1 Å, and hollows of different stacking aren't told apart.", "search": "The learned potential PET-MAD began 18 scans and 40 guesses with the bonds half made, and refined the lowest, which it also tried at 24 other places. Another learned potential climbed from 32 copies of the lowest tops. DFT tried 4 of the lowest paths, and a lower one may exist. Moves between sites and conformers are taken to be faster than the step. One calculator jumped between all these structures, which is the likely cause of any warning on its trajectory's energy.", "known_errors": ["Against 15 barriers of small molecules on Ru, Rh, Ir and NiAl, derived from measurements (three are those of functionals that match molecular beams, one of them RPBE), the mean absolute error was 0.41 eV (46% of the mean size) in rev-vdW-DF2, 0.50 (55%) in r²SCAN+rVV10, 0.35 (39%) in optB88-vdW and 0.16 (18%) in RPBE. On average rev-vdW-DF2 put the 7 from the gas 0.56 eV (77%) too low, the 5 splittings on the surface 0.29 eV (31%) too low and the 3 recombinations 0.28 eV (22%) too high. In rev-vdW-DF2, 29 differences between them of over 0.2 eV (0.87 on average) were 58% off, and 86% had the right sign. So rev-vdW-DF2 missed our pass mark (0.2 eV and 25%, with differences under 50% off and 85% right in sign). RPBE met it. Trends between faces are barely tested. No measured case had a halogen, a precursor or a large ligand, or was on Mo or a silicide.", "In all 26 whole reactions that were checked against tabulated enthalpies (of metal halides, carbonyls and RuO₄), all four methods put the way from the gaseous precursor to the film too far uphill, by a mean 1.6 to 1.9 eV a molecule (47% to 57% of the mean size). Their spread doesn't show this error, and how it's shared among the steps is unknown.", "A random 162 steps were searched again on PET-MAD alone, about three times as hard and from another seed. In rev-vdW-DF2 its top was over 0.1 eV lower (about 14% of a typical barrier) in 24, and that much higher in 11. Only 10 of the lower ones were converged saddles that lead to the products, and those were at most 0.5 eV lower.", "As a test of the program alone, VASP made r²SCAN+rVV10 single points on the same structures for 1099 steps of smaller fragments without spin. Its barriers differed from our DFT code's by a mean 0.004 eV (0.6% of their mean size), and by at most 0.03."], "outcome": "The top is a saddle that was converged on DFT's forces, with a negative curvature along its mode. DFT relaxations from its two sides gave the structures before and after it. Those could stop at 0.05 eV/Å, so either may be a shelf and no true minimum.", "top_above_the_reactants_eV": {"rev-vdW-DF2": 0.58, "r²SCAN+rVV10": 0.62, "optB88-vdW": 0.58, "RPBE": 0.34, "range": "0.28 eV, 53% of their mean size (0.04 eV without RPBE)"}, "reaction_energy_eV": {"rev-vdW-DF2": -0.03, "r²SCAN+rVV10": -0.01, "optB88-vdW": 0.03, "RPBE": -0.08, "range": "0.11 eV, of values near zero (0.06 eV without RPBE)", "signs": "too near zero to tell"}, "rates": {"about": "By transition-state theory, at kT/h over the highest in free energy of the top and the two sides, with no tunnelling, diffusion or count of equivalent paths. Where two fragments meet, a constant is per site, and is to be multiplied by both coverages. The adsorbate's atoms vibrate harmonically on a rigid slab, with imaginary modes and those under 50 cm⁻¹ raised to that, which understates the entropy of what is loosely bound.", "°C": [200, 300, 400], "forward": {"rev-vdW-DF2_zero_point_change_to_the_top_eV": -0.06, "rev-vdW-DF2_prefactor_over_the_top_at_300_°C_per_s": "4.8e+13", "log10_rate_constant_per_s": {"rev-vdW-DF2": [8.1, 9.1, 9.9], "r²SCAN+rVV10": [7.7, 8.8, 9.6], "optB88-vdW": [8.1, 9.1, 9.9], "RPBE": [10.7, 11.3, 11.7], "range": [3.0, 2.5, 2.1], "range_without_RPBE": [0.4, 0.3, 0.3]}}, "backward": {"rev-vdW-DF2_zero_point_change_to_the_top_eV": -0.02, "rev-vdW-DF2_prefactor_over_the_top_at_300_°C_per_s": "7.3e+12", "log10_rate_constant_per_s": {"rev-vdW-DF2": [6.5, 7.7, 8.5], "r²SCAN+rVV10": [6.4, 7.5, 8.3], "optB88-vdW": [7.2, 8.2, 8.9], "RPBE": [8.6, 9.4, 9.9], "range": [2.2, 1.9, 1.6], "range_without_RPBE": [0.8, 0.7, 0.6]}}}, "in_rev-vdW-DF2": {"apart": {"Ti(N(CH3)2)2Cl*": "Ti to 4 Si and 2 Ti; N to 1 Si (×2)", "Ti(N(CH3)2)2*": "Ti to 4 Si and 2 Ti; N to 1 Si", "Cl*": "Cl to 1 Si and 1 Ti"}, "along_the_path": {"before": {"eV_against_the_top_on_the_structures_mesh": -0.03, "parting_Ti1–Cl20_Å": 2.53, "bonded": "Ti to 4 Si and 1 Ti; N to 1 Si; Cl to 1 Si"}, "top": {"eV_against_the_top_on_the_structures_mesh": 0.0, "parting_Ti1–Cl20_Å": 2.89, "bonded": "Ti to 4 Si and 1 Ti; N to 1 Si; Cl to 1 Si"}, "after": {"eV_against_the_top_on_the_structures_mesh": -0.2, "parting_Ti1–Cl20_Å": 3.78, "bonded": "Ti to 3 Si and 1 Ti; N to 1 Si; Cl to 1 Si and 1 Ti"}}, "at_the_top": {"bonds_to_the_slab_Å": {"Ti1–Si(s)": [2.59, 2.67, 3.0, 3.14], "Ti1–Ti(s)": [2.84], "N6–Si(s)": [1.92], "Cl20–Si(s)": [2.24]}, "own_bonds_Å": {"Ti1–N6": 2.2, "C2–N6": 1.48, "N6–C7": 1.49, "Ti1–N15": 1.89, "C11–N15": 1.46, "N15–C16": 1.45, "Ti1–Cl20": 2.89}, "bader_charge_e": -0.35, "bader_charges_e": {"Ti1": 1.5, "C2": 0.3, "N6": -1.36, "C7": 0.27, "C11": 0.31, "N15": -1.1, "C16": 0.35, "Cl20": -0.74}, "work_function_eV": {"clean": 4.95, "with_it": 3.85}, "d_band_centre_of_the_bonded_atoms_when_clean_eV": 1.01, "largest_move_of_a_slab_atom_Å": 0.39, "wavenumbers_cm-1": "74i 39 70 76 79 93 113 126 144 165 178 185 205 225 237 258 261 271 287 303 333 422 471 556 869 908 1005 1035 1045 1072 1085 1096 1129 1142 1195 1233 1383 1384 1396 1406 1410 1417 1423 1427 1429 1436 1446 1457 2866 2871 2903 2906 2911 2918 2927 2960 2968 3010 3014 3026", "structure_Å": "Ti1 0.00 0.00 1.37; C2 -2.66 1.46 2.55; H3 -2.18 1.63 3.52; H4 -2.48 2.33 1.91; H5 -3.74 1.36 2.70; N6 -2.12 0.23 1.91; C7 -2.51 -0.94 2.75; H8 -3.61 -1.00 2.84; H9 -2.15 -1.87 2.30; H10 -2.07 -0.83 3.76; C11 0.79 0.20 3.94; H12 1.72 0.72 4.23; H13 0.41 -0.35 4.83; H14 0.04 0.98 3.70; N15 1.01 -0.69 2.81; C16 2.00 -1.71 3.07; H17 1.70 -2.35 3.93; H18 2.98 -1.25 3.32; H19 2.14 -2.34 2.19; Cl20 0.19 2.88 1.46; Ti(s) -0.45 0.02 -1.43; Si(s) -0.69 2.39 -0.54; Si(s) 2.07 0.33 -0.29; Si(s) -2.72 -0.01 0.11; Si(s) -0.13 -2.25 0.10"}}, "run_times": ["a search for a fragment's poses with the learned potential PET-MAD (110 atoms): 1,128 s on 16 vCPUs (Intel Xeon).", "a search for a step's saddles with the learned potential PET-MAD (110 atoms): 979 s on 16 vCPUs (AMD EPYC).", "rev-vdW-DF2 search for a saddle and its ends in our DFT code, with the learned potential PET-MAD choosing the steps, 2 runs (110 atoms): 434 to 987 s each on 16 vCPUs (AMD EPYC, Intel Xeon).", "rev-vdW-DF2 relaxation of a slab in our DFT code (90 atoms): 52 s on 16 vCPUs (Intel Xeon).", "rev-vdW-DF2 single point on a slab in our DFT code, with a search for lower electronic states, 3 runs (90 to 110 atoms): 22 to 345 s each on 16 vCPUs (AMD EPYC).", "r²SCAN+rVV10 single point on a slab in our DFT code, with a search for lower electronic states, 2 runs (90 to 110 atoms): 124 to 317 s each on 16 vCPUs (AMD EPYC, Intel Xeon).", "optB88-vdW single point on a slab in our DFT code, with a search for lower electronic states, 2 runs (90 to 110 atoms): 68 to 84 s each on 16 vCPUs (AMD EPYC, Intel Xeon).", "RPBE single point on a slab in our DFT code, with a search for lower electronic states, 2 runs (90 to 110 atoms): 38 to 53 s each on 16 vCPUs (AMD EPYC).", "searches for saddles and their ends with a learned potential, and not DFT (110 atoms): 53 s on one shared H100.", "rev-vdW-DF2 force constants of an adsorbate by finite differences in our DFT code, 4 runs (110 atoms): 584 to 849 s each on 16 vCPUs (AMD EPYC, Intel Xeon)."]}